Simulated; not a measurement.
{"layers_of": "Si", "formula": "Si", "series": "Only the coverage changes.", "face": "C49-TiSi₂(021)", "about": "Part of a network of reactions for the thermal atomic layer deposition of TiSi2 on itself. The slab was cut from the crystal at rev-vdW-DF2's lattice (a = 3.537, b = 13.585, c = 3.572 Å), and is 8.6 Å thick, with its lowest 56% of atoms held and Si outermost. In rev-vdW-DF2 it had the lowest surface energy, by only 0.1%, of 34 endings of 9 low-index faces that aren't polar, each in its smallest cell, at chemical potentials midway between those of the film's equilibria with its two neighbouring solids. In rev-vdW-DF2's tests of this slab with Cl, CO and an adatom, a finer k-mesh than the energies' moved an energy of adsorption by up to 0.010 eV (0.7%), a wider cell (where the site was the same) by 0.01 eV (0.8%), and more held layers by 0.04 eV (3.3%), where the percentages are of those energies' mean size. By rev-vdW-DF2's static energies this ending would take up more Si even at the film's Si-poor limit, so a lone fragment here binds to a face that would probably be partly covered. The solid TiSi2 of a cycle's reactions is the usual form, against which this one's static energy is -0.015 eV an atom in rev-vdW-DF2. The film is taken to be this form of the crystal, though it may grow in another, or be amorphous.", "method": "Plane-wave PAW DFT in our DFT code. rev-vdW-DF2 made the structures and vibrations, from starts that learned potentials proposed, and r²SCAN+rVV10, optB88-vdW and RPBE are single points on those structures. optB88-vdW is close kin to rev-vdW-DF2, so their agreement shows little. RPBE has no dispersion, so it binds large fragments too weakly, to the slab and to each other. A star marks what is adsorbed. Energies are electronic, with no zero-point energy unless they say so. PET-MAD ran with D3 dispersion. The slab is Ti30Si60, with its lowest 50 atoms held, in a cell of 1.36 nm² by 25 Å, with a dipole correction. Its k-mesh is 2×2 shifted for structures and 3×3 for energies, which are extrapolated from a Gaussian smearing of 0.2 eV. Each energy had a search for lower electronic states. rev-vdW-DF2's also tested for a magnet, and the other methods have spin only where it found one. Each layer is the lowest that was found with every copy whole and touching the slab, and with no atom of the slab over about 1.8 Å from its site. It has to repeat with the cell, so an order that doesn't fit is missed. Copies may not come within bonding distance, of about 1.25 single bonds, except by metal, Si or B atoms, or as bare P. Nothing here tests a layer against breaking up, or against a compound of the film.", "known_errors": ["Against 9 binding energies of H, O and small molecules on Ru, Rh and Ir, derived from measurements, the mean absolute error was 0.33 eV (29% of the mean size) in rev-vdW-DF2, 0.49 (43%) in r²SCAN+rVV10, 0.33 (29%) in optB88-vdW and 0.29 (25%) in RPBE. In rev-vdW-DF2, all of them were too strong. RPBE's error is mostly that of NH₃ and two alkanes, which it binds too weakly or not at all. In rev-vdW-DF2, 7 differences between them of over 0.2 eV (0.61 on average) were 25% off, and 100% had the right sign. So rev-vdW-DF2 missed our pass mark (0.2 eV and 25%, with differences under 50% off and 85% right in sign). Trends between faces are barely tested. No measured case had a halogen, a precursor or a large ligand, or was on Mo or a compound.", "Against the 7 densest layers seen in vacuum on Ru and Rh, the mean absolute error was 0.10 of a layer (17% of the mean size) in rev-vdW-DF2, 0.14 (23%) in r²SCAN+rVV10, 0.10 (17%) in optB88-vdW and 0.08 (14%) in RPBE. Ours end where one more molecule binds by under 30 kT, partly at assumed temperatures, and Cl's and Br's were 56% and 31% too dense in rev-vdW-DF2, though slow sticking may limit the measured ones. Against 2 measured falls of binding with coverage on Ru, the mean absolute error was 0.18 eV (41% of the mean size) in rev-vdW-DF2, 0.15 (34%) in r²SCAN+rVV10, 0.18 (40%) in optB88-vdW and 0.07 (16%) in RPBE. So rev-vdW-DF2 met our pass mark (20% in the layers, and 0.2 eV and 50% in the falls). No measured case was of a large ligand, or on Mo or a compound.", "For 42 random fragments and faces, a search twice as long from another seed differed by 0.010 eV a copy on average over 216 counts (4% of their mean change with coverage), and 0.24 at worst, where no atom of the slab had moved by over 0.8 Å. Where one had, it was 0.037 eV a copy on average over 69 counts (11% of their mean change with coverage), and 0.23 at worst.", "In 54 random cases with no spin in the narrower cells, VASP's r²SCAN+rVV10 gave the changes in a copy's mean energy with coverage within 0.011 eV of this program's on average (2.4% of their mean size), and 0.05 eV at worst."], "search": "At each count the learned potential PET-MAD began 64 to 112 relaxations, of ordered and random arrangements and of changes to the lowest. Another learned potential also ranked the lowest, with short anneals. DFT relaxed up to 7 of each count, and a lower one may exist.", "reaction": "SiH4(g) → Si* + 2 H2(g)", "how_to_read": "A further copy's energy is the mean for those added since the row before. Structures have z from the clean slab's highest atom. Only the last listed copy vibrates, with everything else still, and it needn't be a typical one.", "clean_face_in_rev-vdW-DF2": {"sides_Å": [[11.71, 0.0], [-1.65, 11.59]], "repeats_of_its_smallest_cell": 5, "work_function_eV": 4.95, "highest_atoms_Å": "Si 8.72 1.95 -2.32; Si 6.04 4.27 -2.32; Si 9.74 11.22 -2.32; Si 0.70 8.90 -2.32; Si 3.37 6.58 -2.32; Si 4.95 11.10 -1.83; Si 3.93 1.83 -1.83; Si 7.62 8.78 -1.83; Si 10.29 6.46 -1.83; Si 1.26 4.14 -1.83; Ti 3.24 9.13 -1.30; Ti 0.57 11.44 -1.30; Ti 5.91 6.81 -1.30; Ti 8.58 4.49 -1.31; Ti 11.25 2.17 -1.31; Ti 6.46 2.05 -1.03; Ti 3.79 4.37 -1.03; Ti 7.48 11.32 -1.03; Ti 10.16 9.00 -1.03; Ti 1.12 6.68 -1.03; Si 4.80 0.13 -0.28; Si 2.12 2.45 -0.28; Si 5.81 9.41 -0.28; Si 8.49 7.08 -0.28; Si -0.55 4.76 -0.28; Si 0.87 9.10 0.00; Si 9.91 11.42 0.00; Si 3.55 6.78 0.00; Si 6.22 4.46 0.00; Si 8.89 2.14 0.00"}, "layers": [{"copies": 1, "per_nm²": 0.7, "each_further_copy_eV": {"rev-vdW-DF2": -0.23, "r²SCAN+rVV10": -0.2, "optB88-vdW": -0.13, "RPBE": 0.0, "range": "0.23 eV, 164% of their mean size (0.10 eV without RPBE)", "signs": "too near zero to tell"}, "in_rev-vdW-DF2": {"copies_by_their_bonds": {"Si to 2 Si and 2 Ti": 1}, "bonds_to_the_slab_Å": {"Si–Si": "2.26 to 2.31", "Si–Ti": "3.02 to 3.05"}, "mean_bader_charge_e": 0.03, "work_function_eV": 4.96, "largest_move_of_a_slab_atom_Å": 0.13, "the_last_copy's_wavenumbers_cm-1": "38 244 340", "structure_Å": "Si 10.17 3.58 1.19"}}, {"copies": 5, "per_nm²": 3.7, "each_further_copy_eV": {"rev-vdW-DF2": -0.56, "r²SCAN+rVV10": -0.55, "optB88-vdW": -0.45, "RPBE": -0.33, "range": "0.23 eV, 49% of their mean size (0.11 eV without RPBE)", "signs": "agree"}, "mean_of_all_copies_eV": {"rev-vdW-DF2": -0.49, "r²SCAN+rVV10": -0.48, "optB88-vdW": -0.38, "RPBE": -0.27}, "in_rev-vdW-DF2": {"copies_by_their_bonds": {"Si to 2 Si and 1 Ti": 5}, "bonds_to_the_slab_Å": {"Si–Si": "2.28 to 2.36", "Si–Ti": "2.81 to 2.86"}, "to_the_nearest_other_copy_Å": "2.46 to 3.68", "contacts_of_bonding_length_between_copies": {"Si–Si": 2}, "mean_bader_charge_e": 0.01, "work_function_eV": 5.04, "largest_move_of_a_slab_atom_Å": 0.12, "the_last_copy's_wavenumbers_cm-1": "202 255 308", "structure_Å": "Si 0.74 1.60 1.22; Si 1.87 10.78 1.19; Si 10.57 3.22 1.21; Si 5.20 7.88 1.21; Si 7.06 6.27 1.21"}}, {"copies": 8, "per_nm²": 5.9, "each_further_copy_eV": {"rev-vdW-DF2": -0.01, "r²SCAN+rVV10": 0.14, "optB88-vdW": 0.17, "RPBE": 0.25, "range": "0.26 eV, 182% of their mean size (0.18 eV without RPBE)", "signs": "too near zero to tell"}, "mean_of_all_copies_eV": {"rev-vdW-DF2": -0.31, "r²SCAN+rVV10": -0.25, "optB88-vdW": -0.18, "RPBE": -0.07}, "in_rev-vdW-DF2": {"copies_by_their_bonds": {"Si to 2 Si and 1 Ti": 6, "Si to 3 Si and 2 Ti": 2}, "bonds_to_the_slab_Å": {"Si–Si": "2.29 to 2.82", "Si–Ti": "2.65 to 2.93"}, "to_the_nearest_other_copy_Å": "2.38 to 3.57", "contacts_of_bonding_length_between_copies": {"Si–Si": 4}, "mean_bader_charge_e": -0.02, "work_function_eV": 4.96, "largest_move_of_a_slab_atom_Å": 0.15, "the_last_copy_is_bonded": "Si to 3 Si and 2 Ti", "the_last_copy's_wavenumbers_cm-1": "172 234 283", "structure_Å": "Si 10.45 3.29 1.22; Si 2.44 10.28 1.21; Si 7.03 6.35 1.30; Si 0.61 1.72 1.24; Si 5.17 7.99 1.30; Si 4.18 4.83 1.75; Si 2.00 5.03 0.84; Si 4.64 2.67 0.83"}}, {"copies": 10, "per_nm²": 7.4, "each_further_copy_eV": {"rev-vdW-DF2": -0.08, "r²SCAN+rVV10": 0.09, "optB88-vdW": 0.0, "RPBE": 0.27, "range": "0.35 eV, 318% of their mean size (0.17 eV without RPBE)", "signs": "differ"}, "mean_of_all_copies_eV": {"rev-vdW-DF2": -0.26, "r²SCAN+rVV10": -0.18, "optB88-vdW": -0.14, "RPBE": 0.0}, "in_rev-vdW-DF2": {"copies_by_their_bonds": {"Si to 2 Si and 1 Ti": 5, "Si to 1 Si and 1 Ti": 2, "Si to 2 Si and 2 Ti": 2, "Si to 1 Si and 2 Ti": 1}, "bonds_to_the_slab_Å": {"Si–Si": "2.29 to 2.85", "Si–Ti": "2.52 to 3.00"}, "to_the_nearest_other_copy_Å": "2.34 to 2.43", "contacts_of_bonding_length_between_copies": {"Si–Si": 7}, "mean_bader_charge_e": -0.06, "work_function_eV": 4.96, "largest_move_of_a_slab_atom_Å": 0.33, "the_last_copy_is_bonded": "Si to 2 Si and 1 Ti", "the_last_copy's_wavenumbers_cm-1": "197 232 260", "structure_Å": "Si 8.67 10.15 1.11; Si 2.82 3.73 1.43; Si 8.16 -0.39 1.35; Si 9.20 7.89 1.62; Si -0.34 7.38 0.90; Si 4.91 2.73 0.92; Si 2.76 10.11 1.30; Si 4.50 8.41 1.23; Si 10.41 3.32 1.26; Si 0.71 1.96 1.39"}}, {"copies": 13, "per_nm²": 9.6, "each_further_copy_eV": {"rev-vdW-DF2": -0.13, "r²SCAN+rVV10": -0.03, "optB88-vdW": 0.05, "RPBE": 0.09, "range": "0.22 eV, of values near zero (0.18 eV without RPBE)", "signs": "differ"}, "mean_of_all_copies_eV": {"rev-vdW-DF2": -0.23, "r²SCAN+rVV10": -0.14, "optB88-vdW": -0.1, "RPBE": 0.02}, "in_rev-vdW-DF2": {"copies_by_their_bonds": {"Si to 1 Si and 1 Ti": 6, "Si to 2 Si and 1 Ti": 3, "Si to 1 Si and 2 Ti": 2, "Si to 2 Si and 2 Ti": 1, "Si to 4 Si and 1 Ti": 1}, "bonds_to_the_slab_Å": {"Si–Si": "2.30 to 2.84", "Si–Ti": "2.50 to 3.15"}, "to_the_nearest_other_copy_Å": "2.33 to 2.50", "contacts_of_bonding_length_between_copies": {"Si–Si": 14}, "mean_bader_charge_e": -0.07, "work_function_eV": 4.77, "largest_move_of_a_slab_atom_Å": 0.49, "the_last_copy_is_bonded": "Si to 4 Si and 1 Ti", "the_last_copy's_wavenumbers_cm-1": "161 205 222", "structure_Å": "Si 8.37 11.41 1.86; Si 2.69 3.39 1.68; Si 7.99 0.70 1.02; Si 9.78 7.40 1.56; Si 0.45 7.44 1.55; Si 5.72 1.03 1.59; Si 5.03 3.25 1.08; Si 6.42 7.56 1.24; Si 8.25 9.15 1.28; Si 2.43 10.54 1.43; Si 4.16 8.79 1.29; Si 1.70 5.43 0.89; Si 9.19 4.99 1.21"}}, {"copies": 15, "per_nm²": 11.1, "each_further_copy_eV": {"rev-vdW-DF2": -0.09, "r²SCAN+rVV10": 0.0, "optB88-vdW": 0.05, "RPBE": 0.13, "range": "0.22 eV, of values near zero (0.14 eV without RPBE)", "signs": "differ"}, "mean_of_all_copies_eV": {"rev-vdW-DF2": -0.21, "r²SCAN+rVV10": -0.12, "optB88-vdW": -0.08, "RPBE": 0.03}, "in_rev-vdW-DF2": {"copies_by_their_bonds": {"Si to 2 Si and 1 Ti": 4, "Si to 1 Si": 3, "Si to 1 Si and 2 Ti": 3, "Si to 4 Si and 1 Ti": 2, "Si to 1 Si and 1 Ti": 2, "Si to 2 Si and 2 Ti": 1}, "bonds_to_the_slab_Å": {"Si–Si": "2.29 to 2.85", "Si–Ti": "2.54 to 3.15"}, "to_the_nearest_other_copy_Å": "2.37 to 2.58", "contacts_of_bonding_length_between_copies": {"Si–Si": 19}, "mean_bader_charge_e": -0.05, "work_function_eV": 4.83, "largest_move_of_a_slab_atom_Å": 0.47, "the_last_copy_is_bonded": "Si to 4 Si and 1 Ti", "the_last_copy's_wavenumbers_cm-1": "161 265 302", "structure_Å": "Si 4.91 0.54 1.93; Si 6.37 10.09 1.78; Si 10.14 3.66 1.27; Si 8.87 10.21 1.30; Si 4.88 3.20 1.49; Si 3.64 9.68 1.20; Si 0.37 2.27 1.42; Si 6.65 7.71 1.27; Si -1.11 11.72 2.52; Si 5.08 5.89 1.47; Si 9.38 7.92 1.65; Si 2.49 3.64 1.53; Si -0.01 7.73 1.13; Si 1.57 5.88 1.19; Si 2.60 0.19 1.17"}}, {"copies": 18, "per_nm²": 13.3, "each_further_copy_eV": {"rev-vdW-DF2": -0.24, "r²SCAN+rVV10": -0.13, "optB88-vdW": -0.15, "RPBE": 0.04, "range": "0.28 eV, 200% of their mean size (0.11 eV without RPBE)", "signs": "differ, but only by RPBE's"}, "mean_of_all_copies_eV": {"rev-vdW-DF2": -0.22, "r²SCAN+rVV10": -0.13, "optB88-vdW": -0.09, "RPBE": 0.03}, "in_rev-vdW-DF2": {"copies_by_their_bonds": {"Si to 1 Si and 2 Ti": 4, "Si to 1 Si": 4, "Si to 1 Si and 1 Ti": 3, "Si to 3 Si and 1 Ti": 2, "Si to 4 Si and 1 Ti": 2, "Si to 2 Si and 1 Ti": 2, "no bond to the slab": 1}, "bonds_to_the_slab_Å": {"Si–Si": "2.32 to 2.92", "Si–Ti": "2.51 to 3.12"}, "to_the_nearest_other_copy_Å": "2.31 to 2.51", "contacts_of_bonding_length_between_copies": {"Si–Si": 22}, "mean_bader_charge_e": -0.07, "work_function_eV": 4.96, "largest_move_of_a_slab_atom_Å": 0.75, "the_last_copy_is_bonded": "Si to 3 Si and 1 Ti", "the_last_copy's_wavenumbers_cm-1": "162 286 309", "structure_Å": "Si 3.33 9.51 1.29; Si 6.37 7.06 1.26; Si 2.38 5.73 1.15; Si 1.16 9.64 2.54; Si 6.63 4.96 2.61; Si 6.79 9.82 1.67; Si 3.00 3.54 1.52; Si 0.05 5.82 1.66; Si -0.47 8.14 1.31; Si 5.30 3.17 1.43; Si 5.66 0.83 1.68; Si 9.10 9.43 1.05; Si 2.28 0.07 1.28; Si 8.58 4.32 1.28; Si 8.01 0.60 1.35; Si 1.70 1.96 2.72; Si 9.36 2.32 2.55; Si 11.43 2.08 1.30"}}, {"copies": 20, "per_nm²": 14.7, "each_further_copy_eV": {"rev-vdW-DF2": -0.02, "r²SCAN+rVV10": 0.04, "optB88-vdW": 0.15, "RPBE": 0.29, "range": "0.31 eV, 248% of their mean size (0.17 eV without RPBE)", "signs": "too near zero to tell"}, "mean_of_all_copies_eV": {"rev-vdW-DF2": -0.2, "r²SCAN+rVV10": -0.11, "optB88-vdW": -0.07, "RPBE": 0.06}, "in_rev-vdW-DF2": {"copies_by_their_bonds": {"Si to 1 Si and 2 Ti": 5, "Si to 1 Si": 5, "Si to 1 Si and 1 Ti": 4, "Si to 3 Si and 1 Ti": 2, "Si to 2 Si and 1 Ti": 2, "Si to 4 Si and 1 Ti": 1, "no bond to the slab": 1}, "bonds_to_the_slab_Å": {"Si–Si": "2.28 to 2.92", "Si–Ti": "2.59 to 3.02"}, "to_the_nearest_other_copy_Å": "2.27 to 2.56", "contacts_of_bonding_length_between_copies": {"Si–Si": 26}, "mean_bader_charge_e": -0.07, "work_function_eV": 4.95, "largest_move_of_a_slab_atom_Å": 0.67, "the_last_copy_is_bonded": "Si to 1 Si", "the_last_copy's_wavenumbers_cm-1": "164 241 273", "structure_Å": "Si 3.40 9.49 1.25; Si 6.24 7.07 1.23; Si 2.45 5.67 1.10; Si 1.20 9.52 2.56; Si 6.65 4.99 2.60; Si 6.30 9.99 1.64; Si 3.05 3.51 1.47; Si 0.21 5.61 1.69; Si -0.24 7.87 1.28; Si 5.32 3.24 1.36; Si 5.54 0.94 1.71; Si 9.14 7.81 1.64; Si 2.17 0.00 1.42; Si 8.63 10.04 1.22; Si 8.62 4.40 1.24; Si 7.84 0.76 1.29; Si 1.73 2.00 2.75; Si -0.28 2.16 1.37; Si 9.30 2.36 2.58; Si 11.60 -0.05 2.57"}}, {"copies": 21, "per_nm²": 15.5, "each_further_copy_eV": {"rev-vdW-DF2": 0.56, "r²SCAN+rVV10": 0.58, "optB88-vdW": 0.72, "RPBE": 0.76, "range": "0.20 eV, 31% of their mean size (0.16 eV without RPBE)", "signs": "agree"}, "mean_of_all_copies_eV": {"rev-vdW-DF2": -0.16, "r²SCAN+rVV10": -0.08, "optB88-vdW": -0.03, "RPBE": 0.09}, "in_rev-vdW-DF2": {"copies_by_their_bonds": {"Si to 1 Si": 6, "Si to 2 Si and 1 Ti": 5, "Si to 1 Si and 2 Ti": 5, "Si to 1 Si and 1 Ti": 4, "Si to 4 Si and 1 Ti": 1}, "bonds_to_the_slab_Å": {"Si–Si": "2.31 to 2.87", "Si–Ti": "2.59 to 3.16"}, "to_the_nearest_other_copy_Å": "2.26 to 2.51", "contacts_of_bonding_length_between_copies": {"Si–Si": 31}, "mean_bader_charge_e": -0.06, "work_function_eV": 4.83, "largest_move_of_a_slab_atom_Å": 0.33, "the_last_copy_is_bonded": "Si to 1 Si", "the_last_copy's_wavenumbers_cm-1": "165 207 256", "structure_Å": "Si 8.46 4.36 1.24; Si 8.64 10.01 1.31; Si -0.29 7.60 1.33; Si 3.96 6.74 2.55; Si 9.19 2.47 2.65; Si 0.34 5.40 1.57; Si 6.34 10.10 1.67; Si 0.18 10.90 1.80; Si 4.84 3.48 1.17; Si 3.04 8.73 1.31; Si 11.45 -0.03 2.73; Si -0.40 2.10 1.46; Si 7.85 0.84 1.36; Si 2.67 4.99 1.23; Si 5.53 1.28 1.55; Si 1.10 8.95 2.78; Si 1.72 2.94 2.17; Si 3.15 1.10 1.43; Si 9.09 7.74 1.64; Si 6.07 6.99 1.20; Si 6.33 4.96 2.56"}}, {"copies": 25, "per_nm²": 18.4, "each_further_copy_eV": {"rev-vdW-DF2": 0.7, "r²SCAN+rVV10": 1.0, "optB88-vdW": 0.87, "RPBE": 0.99, "range": "0.30 eV, 34% of their mean size (0.30 eV without RPBE)", "signs": "agree"}, "mean_of_all_copies_eV": {"rev-vdW-DF2": -0.02, "r²SCAN+rVV10": 0.1, "optB88-vdW": 0.12, "RPBE": 0.24}, "in_rev-vdW-DF2": {"copies_by_their_bonds": {"Si to 1 Si and 1 Ti": 10, "Si to 3 Si and 1 Ti": 5, "no bond to the slab": 5, "Si to 1 Si": 5}, "bonds_to_the_slab_Å": {"Si–Si": "2.38 to 2.89", "Si–Ti": "2.63 to 3.02"}, "to_the_nearest_other_copy_Å": "2.38 to 2.44", "contacts_of_bonding_length_between_copies": {"Si–Si": 40}, "mean_bader_charge_e": -0.06, "work_function_eV": 4.89, "largest_move_of_a_slab_atom_Å": 0.22, "the_last_copy_is_bonded": "Si to 1 Si and 1 Ti", "the_last_copy's_wavenumbers_cm-1": "224 285 327", "structure_Å": "Si 3.55 5.43 1.82; Si 0.87 7.74 1.81; Si 8.88 0.79 1.81; Si -1.80 10.06 1.81; Si 6.21 3.11 1.81; Si 1.05 11.62 1.25; Si 0.03 2.35 1.25; Si 6.39 6.99 1.25; Si 9.06 4.67 1.25; Si 3.72 9.30 1.25; Si 5.78 5.28 2.88; Si 3.10 7.59 2.88; Si 9.47 12.23 2.88; Si 0.44 9.91 2.87; Si 8.45 2.96 2.88; Si -0.52 4.33 2.45; Si 8.51 6.65 2.45; Si 3.17 11.29 2.45; Si 5.85 8.97 2.45; Si 2.15 2.01 2.45; Si 6.56 0.81 1.27; Si 3.89 3.13 1.27; Si -1.46 7.77 1.28; Si 1.22 5.45 1.27; Si 7.58 10.09 1.27"}}], "denser_layers": "With 26 copies PET-MAD's relaxations left no such layer: a copy rose out of contact with the slab (31 starts); one of the slab's atoms left its site (1 start). DFT didn't try that count. So the last row is where the search ended, and a real layer may saturate before or after it.", "unevenness": "In rev-vdW-DF2 these counts lie above patches of a thinner and a denser layer: 8 (0.30 eV a cell), 10 (0.37 eV a cell), 13 (0.34 eV a cell), 15 (0.38 eV a cell). Either the copies gather into islands, or the cell or the search missed a lower arrangement.", "lower_structures": ["In rev-vdW-DF2, with 20 in the cell, a start in which a copy rose out of contact with the slab ended 0.23 eV a cell lower, so that layer is at best metastable.", "In rev-vdW-DF2, with 25 in the cell, a start in which a copy rose out of contact with the slab ended 1.85 eV a cell lower, so that layer is at best metastable."], "whether_the_methods_agree_on_further_copies": {"margin_eV": 0.05, "on_each_member's_sign": {"agree": 3, "disagree": 3, "too_close_to_tell": 4}, "on_each_pair's_order": {"agree": 37, "disagree": 2, "too_close_to_tell": 6}}, "run_times": ["a search for a fragment's layers with the learned potential PET-MAD (120 atoms): 4,213 s on 16 vCPUs (Intel Xeon).", "anneals by molecular dynamics, and relaxations with a learned potential, and not DFT, 10 runs (91 to 115 atoms): 78 to 185 s each on one shared H100.", "relaxations with a learned potential, and not DFT, 10 runs (91 to 115 atoms): 1 to 4 s each on one shared H100.", "rev-vdW-DF2 relaxation of a slab in our DFT code, 45 runs (90 to 115 atoms): 45 to 1,173 s each on 16 vCPUs (AMD EPYC, Intel Xeon).", "rev-vdW-DF2 single point on a slab in our DFT code, with a search for lower electronic states, 12 runs (90 to 115 atoms): 31 to 1,093 s each on 16 vCPUs (AMD EPYC, Intel Xeon).", "r²SCAN+rVV10 single point on a slab in our DFT code, with a search for lower electronic states, 11 runs (90 to 115 atoms): 119 to 460 s each on 16 vCPUs (AMD EPYC, Intel Xeon).", "optB88-vdW single point on a slab in our DFT code, with a search for lower electronic states, 11 runs (90 to 115 atoms): 33 to 112 s each on 16 vCPUs (AMD EPYC, Intel Xeon).", "RPBE single point on a slab in our DFT code, with a search for lower electronic states, 11 runs (90 to 115 atoms): 41 to 147 s each on 16 vCPUs (AMD EPYC, Intel Xeon).", "rev-vdW-DF2 force constants of an adsorbate by finite differences in our DFT code, 10 runs (91 to 115 atoms): 71 to 309 s each on 16 vCPUs (AMD EPYC, Intel Xeon)."]}